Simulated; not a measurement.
{"material": "amorphous SiO₂/largely crystalline HfO₂ with an oxide layer of 75% V and 25% Sc", "family": "dipole layers between amorphous silica and largely crystalline hafnia", "design": {"dopant": "V", "codopant": "Sc", "share": 25}, "added_cations_1e14_per_cm2": {"Sc": 1.81, "V": 5.44}, "method": "Learned potentials made this structure. NEP89 quenched the two films, and PET-MAD relaxed them, and then, with every mass set to 25 u, melted the middle of the stack at 5000 K, held it at 3200 K for 4.5 ps, cooled it to 1400 K in 9 ps and then to 100 K, and relaxed it. r²SCAN at 500 eV (PAW, Γ point, dipole correction) then relaxed it for up to 12 steps, towards 0.12 eV/Å. Atoms tagged 0 stayed where the potentials put them, and those tagged 2 moved as one body. The undoped stacks' and crystalline oxides' values were calculated beforehand in the DFT code, with the same PAW files. A threshold shift is the vacuum step of a blank, which is the same stack with a layer of HfO₂, less this stack's.", "check_against_measurements": "This method missed its check: for six elements, differences between mean shifts were 0.32 V off, where 0.25 was allowed and predicting no change gives 0.44. That supports a large change's direction, and not its size. The other quantities are unchecked. Measured with Sc alone, in other stacks: −0.05 V for a whole film of its oxide, with fixed charge taken out (Adachi et al., ECS Transactions 11(4), 157, 2007). No measured shift was compared for V.", "limits": "There is no silicon channel, gate metal or fixed charge, and the layer was put at the interface by hand. The potentials have no explicit long-range electrostatics. PET-MAD's energies favour large dipoles more than r²SCAN's do, so it probably exaggerates differences between layers. The slab's free faces can set its gap. The melt's height is fixed by an assumed volume for each oxide, which the added thickness mostly repeats.", "note": "This is one small glass. Its step scatters from glass to glass by 0.6 to 1.2 V, depending on the layer, so only the mean of many is a prediction. A state's shares are as the DFT code divides it among the atoms, and another division would give other shares.", "zero_of_the_shifts": "The blank only adds HfO₂ to HfO₂, which should shift nothing, yet its vacuum step lies 0.26 ± 0.05 V from that of the stack with no layer, for an unknown cause. So the zero of these shifts is unsure by about that much, and those from the blank were mostly more negative than the measured ones. This layer's mean shift is negative from the blank and positive from the stack with no layer, so the calculation doesn't show which way it moves a threshold.", "threshold_shift_of_all_cells_V": {"mean": -0.127, "standard_error": 0.072, "cells": 121, "mean_from_the_stack_with_no_layer": 0.141}, "r2SCAN": {"vacuum_step_hafnia_less_silica_eV": -1.857, "slab_gap_eV": 2.313, "highest_filled_state_shares": {"Si": 0.0, "O": 0.94, "Hf": 0.04, "Sc": 0.0, "V": 0.02}, "lowest_empty_state_shares": {"Si": 0.0, "O": 0.26, "Hf": 0.03, "Sc": 0.0, "V": 0.71}, "threshold_shift_V": -0.056, "largest_force_left_eV_per_angstrom": 0.11, "dopants": {"Sc": {"effective_coordination_number": 4.34, "oxygen_bond_angstrom": 2.033, "share_of_its_oxygens_on_Si": 0.75, "share_of_its_oxygens_on_Hf": 0.25}, "V": {"effective_coordination_number": 3.77, "oxygen_bond_angstrom": 1.725, "share_of_its_oxygens_on_Si": 0.08, "share_of_its_oxygens_on_Hf": 0.67}}, "Si_O_Si_bridges": 42, "oxygens_on_one_Si": 12, "O_O_bonds": 0}, "structure_from_the_learned_potentials": {"cell_angstrom": [10.5, 10.5, 30.0], "elements": "Si Si O O O O Si Si O Si Si Si O O Si O O O O O Si Si Si O Si Si O O Si Si O Si O O O O O Si Si O O O O O O O O O O O Si O Si O O O Si O O O Si O O O O O O O O Si Si O O O O O O O O Hf Hf O Hf Hf O O Hf O O Hf Hf O O O Hf O O O O O O O Hf O O Hf Hf Hf Hf O O Hf Hf O O O Hf Hf O O O O O O Hf O O Hf Hf O O O O Hf O O Hf O O O Hf O Hf O Sc Sc O V V O O O O O V O O O V O O O V O V O O O O O", "tags": "01010001011101111101010101100000111011110001101110110101101000011001101012222211222222211221121212121111111222211221222111212212121221111122111111111111111111111111111111", "positions_angstrom": [[0.085, 1.847, 6.466], [1.376, 8.512, 9.54], [5.733, 1.923, 9.128], [2.492, 3.268, 12.51], [9.48, 2.924, 5.834], [9.494, 8.159, 6.406], [8.336, 3.964, 6.461], [10.459, 9.151, 11.973], [6.788, 7.422, 6.176], [3.345, 2.514, 11.407], [8.202, 0.227, 10.488], [2.746, 10.088, 11.61], [6.843, 3.628, 5.887], [7.502, 10.068, 16.24], [4.675, 6.594, 13.525], [9.427, 0.319, 14.673], [5.845, 5.814, 12.711], [9.755, 8.315, 13.158], [8.656, 5.58, 6.357], [6.495, 3.917, 10.79], [0.212, 9.227, 6.757], [1.246, 3.224, 13.569], [4.4, 2.756, 8.733], [4.883, 2.177, 11.794], [8.275, 7.118, 6.838], [6.942, 7.826, 9.591], [0.354, 8.135, 10.738], [4.267, 8.167, 5.394], [3.259, 9.254, 6.145], [3.869, 7.798, 8.513], [1.657, 8.867, 6.033], [5.261, 3.991, 6.148], [1.452, 9.633, 12.518], [9.624, 2.105, 16.844], [4.227, 9.706, 12.148], [4.216, 2.88, 5.523], [7.514, 9.317, 10.011], [5.292, 9.61, 13.386], [6.141, 2.31, 10.75], [3.508, 3.288, 9.981], [1.594, 2.156, 5.917], [10.28, 0.24, 6.27], [2.362, 7.375, 8.941], [5.291, 7.996, 9.427], [7.237, 7.578, 15.212], [8.092, 7.309, 8.458], [8.622, 1.29, 9.336], [2.546, 9.43, 10.163], [9.728, 3.596, 10.24], [3.715, 9.208, 7.715], [9.816, 4.321, 11.71], [7.112, 6.615, 10.657], [5.203, 6.975, 6.073], [4.349, 6.11, 17.603], [8.313, 3.641, 8.042], [8.366, 4.893, 12.193], [6.925, 5.303, 11.588], [0.012, 2.103, 8.067], [1.615, 4.637, 14.313], [4.516, 6.73, 7.513], [3.172, 1.799, 6.194], [5.078, 5.465, 5.448], [3.427, 1.845, 7.805], [4.922, 8.158, 14.086], [0.394, 5.499, 11.787], [3.462, 0.288, 5.637], [4.916, 3.97, 7.76], [3.011, 3.143, 17.224], [7.15, 1.178, 11.301], [9.313, 2.744, 8.935], [1.87, 4.142, 17.821], [0.502, 9.185, 8.375], [7.909, 5.949, 20.901], [4.329, 4.255, 22.793], [1.852, 2.5, 24.551], [4.661, 6.005, 24.604], [9.911, 2.498, 24.605], [1.852, 6.002, 24.551], [2.772, 0.731, 19.044], [9.454, 2.355, 18.953], [3.218, 9.502, 23.078], [7.101, 9.503, 24.549], [5.806, 7.751, 24.179], [0.555, 4.247, 24.18], [4.329, 0.753, 22.794], [1.801, 7.752, 22.592], [0.554, 7.748, 24.179], [8.182, 9.66, 21.045], [9.637, 8.272, 16.286], [0.557, 0.748, 24.18], [8.469, 9.501, 23.077], [5.345, 9.173, 17.423], [0.49, 5.951, 20.539], [9.581, 0.749, 22.793], [4.096, 2.554, 19.338], [7.051, 7.748, 22.592], [3.201, 7.765, 19.078], [1.852, 9.5, 24.551], [0.289, 2.428, 20.666], [7.103, 6.003, 24.552], [0.495, 3.687, 18.54], [2.716, 4.509, 19.19], [6.954, 4.143, 20.458], [10.345, 0.609, 19.032], [2.941, 9.544, 20.979], [1.368, 0.588, 20.472], [1.305, 4.178, 20.63], [3.218, 6.004, 23.078], [5.804, 0.751, 24.18], [4.66, 9.501, 24.604], [7.099, 2.5, 24.549], [1.677, 7.534, 20.438], [5.693, 7.363, 16.332], [9.912, 5.999, 24.602], [1.801, 4.251, 22.594], [7.267, 4.21, 16.006], [8.468, 2.498, 23.079], [8.468, 5.999, 23.077], [4.658, 2.504, 24.606], [8.401, 8.337, 18.822], [5.656, 2.43, 20.722], [4.863, 0.323, 14.376], [9.579, 4.247, 22.794], [8.188, 2.463, 20.775], [3.218, 2.503, 23.077], [7.051, 0.75, 22.593], [2.897, 2.54, 20.923], [5.803, 4.252, 24.181], [7.329, 7.907, 20.408], [7.049, 4.252, 22.595], [0.537, 9.167, 20.165], [1.801, 0.753, 22.593], [9.58, 7.75, 22.79], [4.077, 9.599, 19.253], [5.232, 0.848, 18.892], [5.188, 4.402, 19.424], [6.777, 0.703, 20.487], [0.608, 10.417, 16.684], [4.33, 7.753, 22.791], [9.911, 9.498, 24.604], [10.05, 9.216, 18.252], [3.168, 6.068, 20.969], [8.386, 9.028, 14.497], [9.56, 5.602, 16.563], [1.362, 6.383, 13.2], [3.269, 4.56, 15.59], [10.326, 3.195, 12.791], [7.977, 5.026, 17.152], [0.241, 6.929, 16.494], [6.898, 9.562, 13.234], [6.963, 6.35, 17.53], [3.265, 6.552, 12.791], [4.376, 3.184, 14.692], [8.042, 3.974, 18.671], [6.526, 0.262, 17.36], [0.762, 7.582, 18.078], [1.195, 2.055, 14.706], [6.82, 2.293, 13.961], [5.52, 1.942, 14.778], [5.756, 9.389, 20.37], [1.73, 5.36, 16.825], [7.724, 0.808, 18.614], [4.258, 6.061, 19.296], [4.636, 6.004, 15.073], [10.484, 1.13, 15.72], [5.956, 1.646, 16.563], [2.562, 1.131, 11.264], [1.121, 7.16, 15.099], [9.505, 10.337, 11.405], [5.587, 6.878, 19.846]]}, "structure_after_r2SCAN": {"cell_angstrom": [10.5, 10.5, 30.0], "elements": "Si Si O O O O Si Si O Si Si Si O O Si O O O O O Si Si Si O Si Si O O Si Si O Si O O O O O Si Si O O O O O O O O O O O Si O Si O O O Si O O O Si O O O O O O O O Si Si O O O O O O O O Hf Hf O Hf Hf O O Hf O O Hf Hf O O O Hf O O O O O O O Hf O O Hf Hf Hf Hf O O Hf Hf O O O Hf Hf O O O O O O Hf O O Hf Hf O O O O Hf O O Hf O O O Hf O Hf O Sc Sc O V V O O O O O V O O O V O O O V O V O O O O O", "tags": "01010001011101111101010101100000111011110001101110110101101000011001101012222211222222211221121212121111111222211221222111212212121221111122111111111111111111111111111111", "positions_angstrom": [[0.085, 1.847, 6.466], [1.374, 8.512, 9.532], [5.733, 1.923, 9.128], [2.494, 3.285, 12.501], [9.48, 2.924, 5.834], [9.494, 8.159, 6.406], [8.336, 3.964, 6.461], [10.45, 9.154, 11.954], [6.788, 7.422, 6.176], [3.342, 2.52, 11.397], [8.192, 0.23, 10.478], [2.725, 10.103, 11.6], [6.843, 3.628, 5.887], [7.496, 10.104, 16.206], [4.679, 6.59, 13.502], [9.392, 0.354, 14.624], [5.844, 5.804, 12.699], [9.746, 8.315, 13.141], [8.656, 5.58, 6.357], [6.489, 3.913, 10.794], [0.212, 9.227, 6.757], [1.24, 3.24, 13.544], [4.4, 2.756, 8.733], [4.874, 2.165, 11.784], [8.275, 7.118, 6.838], [6.942, 7.828, 9.583], [0.36, 8.128, 10.739], [4.267, 8.167, 5.394], [3.259, 9.254, 6.145], [3.869, 7.798, 8.513], [1.657, 8.867, 6.033], [5.261, 3.991, 6.148], [1.435, 9.64, 12.51], [9.614, 2.133, 16.791], [4.206, 9.72, 12.134], [4.216, 2.88, 5.523], [7.504, 9.319, 10.011], [5.264, 9.615, 13.37], [6.138, 2.308, 10.742], [3.507, 3.298, 9.978], [1.594, 2.156, 5.917], [10.28, 0.24, 6.27], [2.362, 7.375, 8.941], [5.287, 8.001, 9.431], [7.23, 7.595, 15.191], [8.092, 7.309, 8.458], [8.616, 1.294, 9.334], [2.53, 9.446, 10.156], [9.717, 3.593, 10.243], [3.715, 9.208, 7.715], [9.803, 4.321, 11.7], [7.099, 6.617, 10.654], [5.203, 6.975, 6.073], [4.35, 6.159, 17.57], [8.313, 3.641, 8.042], [8.364, 4.905, 12.193], [6.925, 5.3, 11.574], [0.012, 2.103, 8.067], [1.583, 4.655, 14.288], [4.516, 6.73, 7.513], [3.172, 1.799, 6.194], [5.078, 5.465, 5.448], [3.427, 1.845, 7.805], [4.899, 8.156, 14.054], [0.386, 5.495, 11.767], [3.462, 0.288, 5.637], [4.916, 3.97, 7.76], [3.029, 3.19, 17.179], [7.147, 1.181, 11.299], [9.313, 2.744, 8.935], [1.882, 4.181, 17.776], [0.502, 9.185, 8.375], [7.9, 5.993, 20.858], [4.305, 4.3, 22.75], [1.828, 2.545, 24.508], [4.637, 6.05, 24.562], [9.887, 2.543, 24.562], [1.828, 6.047, 24.508], [2.775, 0.773, 19.004], [9.462, 2.386, 18.908], [3.194, 9.547, 23.035], [7.077, 9.548, 24.506], [5.782, 7.796, 24.136], [0.53, 4.292, 24.137], [4.304, 0.798, 22.751], [1.777, 7.798, 22.549], [0.53, 7.793, 24.136], [8.171, 9.706, 21.002], [9.629, 8.288, 16.247], [0.533, 0.793, 24.138], [8.445, 9.546, 23.034], [5.356, 9.198, 17.392], [0.488, 5.993, 20.491], [9.557, 0.794, 22.75], [4.109, 2.595, 19.304], [7.027, 7.793, 22.549], [3.202, 7.801, 19.041], [1.828, 9.545, 24.508], [0.28, 2.472, 20.63], [7.079, 6.048, 24.509], [0.519, 3.702, 18.493], [2.726, 4.564, 19.14], [6.96, 4.188, 20.401], [10.358, 0.647, 18.976], [2.932, 9.586, 20.932], [1.364, 0.632, 20.418], [1.309, 4.221, 20.581], [3.193, 6.049, 23.035], [5.78, 0.796, 24.137], [4.636, 9.546, 24.562], [7.075, 2.545, 24.506], [1.673, 7.579, 20.393], [5.692, 7.376, 16.311], [9.888, 6.044, 24.56], [1.777, 4.296, 22.552], [7.266, 4.246, 15.942], [8.444, 2.543, 23.036], [8.444, 6.044, 23.034], [4.634, 2.55, 24.563], [8.371, 8.411, 18.765], [5.656, 2.472, 20.678], [4.831, 0.313, 14.382], [9.555, 4.292, 22.751], [8.18, 2.501, 20.734], [3.194, 2.548, 23.034], [7.027, 0.795, 22.55], [2.893, 2.597, 20.877], [5.779, 4.297, 24.138], [7.322, 7.946, 20.36], [7.024, 4.298, 22.552], [0.53, 9.203, 20.11], [1.777, 0.798, 22.55], [9.555, 7.795, 22.748], [4.083, 9.636, 19.204], [5.248, 0.875, 18.866], [5.191, 4.446, 19.393], [6.78, 0.74, 20.451], [0.583, 10.437, 16.622], [4.306, 7.798, 22.748], [9.887, 9.544, 24.561], [10.041, 9.253, 18.195], [3.157, 6.104, 20.931], [8.372, 9.038, 14.468], [9.586, 5.616, 16.505], [1.346, 6.401, 13.164], [3.256, 4.584, 15.531], [10.317, 3.198, 12.781], [7.994, 5.05, 17.089], [0.254, 6.956, 16.454], [6.87, 9.574, 13.22], [6.972, 6.356, 17.498], [3.26, 6.526, 12.791], [4.358, 3.191, 14.65], [8.048, 4.002, 18.614], [6.521, 0.293, 17.329], [0.754, 7.615, 18.038], [1.196, 2.068, 14.682], [6.789, 2.26, 13.933], [5.488, 1.933, 14.754], [5.748, 9.421, 20.332], [1.741, 5.404, 16.785], [7.725, 0.858, 18.566], [4.249, 6.099, 19.254], [4.66, 6.002, 15.05], [10.462, 1.154, 15.665], [5.915, 1.671, 16.538], [2.539, 1.147, 11.268], [1.14, 7.197, 15.061], [9.492, 10.335, 11.397], [5.582, 6.912, 19.811]]}, "run_times": ["melt and quench of 2 cells with the learned potential PET-MAD, 64 runs (170 atoms): 3,135 to 6,532 s each on 4 vCPUs (AMD EPYC).", "r²SCAN relaxation, 127 runs (170 atoms): 95 to 1,466 s each on 16 vCPUs (AMD EPYC, Intel Xeon).", "HSE06 single point, 4 runs (170 atoms): 606 to 835 s each on 16 vCPUs (AMD EPYC)."]}